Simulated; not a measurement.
{"formula": "ZnTe", "space_group": "F-43m", "property": "the electronic and static permittivities, Born charges and optical vibrations at Γ", "method": {"name": "the dielectric response, starting from the crystal as relaxed in PBEsol", "program": "our DFT code", "run_in": "PBEsol", "as_run": ["Our DFT code calculated the response to a field and the vibrations at Γ by perturbation theory in PBEsol, for the relaxed crystal. The k-mesh may be coarse for the vibrations. It wasn't refined further, since a small error in their forces would change the static permittivity by under 4%."], "by_quantity": ["birefringence: PBEsol, of the electrons alone, at long wavelengths; in size", "refractive index: PBEsol, of the electrons alone, at long wavelengths"], "in_general": "Perturbation theory gives the electronic permittivity and, except in most magnets, the Born charges. Where it can't take the ground state's functional, another stands in. Harmonic vibrations give the ions' part. Against measurements, r²SCAN's electronic permittivity was typically 5% off (HSE06's 2%), at worst 31% high or 66% low, and the top frequency 3%. Across 120 crystals, r²SCAN's static permittivity was typically 4% off below 20, and 21% above. Our DFT code gives the electrons' response and force constants. A repeat uses VASP. Our own scripts take slopes where runs give only forces or Berry phases, impose symmetry and sum rules, find the modes, and apply Gonze and Lee's formulas.", "caveats": ["In our tests r²SCAN's ε∞ was 7% above measurement in GaAs, but 29% in Cu₂O, whose band edge has d states."]}, "caution": "Some of these results are doubtful; see the notes after them.", "structure": {"cell": {"a": 6.068}, "sites": [["Zn", "4a", 0, 0, 0], ["Te", "4c", 0.25, 0.25, 0.25]], "relaxed_in": "PBEsol", "starting_structure": "a measured one from the Crystallography Open Database"}, "values": {"electronic_permittivity": 9.07, "static_permittivity": 11.5, "refractive_index": 3.012, "birefringence": 0, "lowest_optical_vibration_at_Γ_in_cm⁻¹": 181, "highest_vibration_at_Γ_without_the_longitudinal_shift_in_cm⁻¹": 181, "highest_vibration_at_Γ_with_the_longitudinal_shift_in_cm⁻¹": 204}, "notes_on_the_results": {"notes": ["Our DFT code calculated the response to a field and the vibrations at Γ by perturbation theory in PBEsol, for the relaxed crystal. The k-mesh may be coarse for the vibrations. It wasn't refined further, since a small error in their forces would change the static permittivity by under 4%.", "Electronic permittivity ε∞, with the ions held: 9.07. Well below the gap and above the vibrations, the mean gives a refractive index of 3.012. In PBEsol, whose gaps are usually too narrow, the least direct gap is only 1.23 eV, so the index and the figures that follow from it may be too large. In our tests r²SCAN's ε∞ was 7% above measurement in GaAs, but 29% in Cu₂O, whose band edge has d states.", "Born charges in e, as means over directions: Zn +1.97, Te −1.97.", "Static permittivity, with the ions free and the cell held: 11.5. The ions' part comes from the vibration at 181 cm⁻¹, whose kinetic energy is 66% Zn and 34% Te.", "Optical vibrations at Γ, without the longitudinal shift, in cm⁻¹: 181* (×3). Those marked * are infrared-active. With the field that a long polar wave brings, the highest frequency in any direction is 204 cm⁻¹."], "on_the_method": {"caveats": ["In PBEsol, whose gaps are usually too narrow, the least direct gap is only 1.23 eV, so the index and the figures that follow from it may be too large."]}}, "run_times": {"this_calculation": ["Our DFT code, PBEsol DFPT Γ-point phonons, permittivity and Born charges with their ground state (2 atoms, 7×7×7 k-mesh, 10×10×10 non-uniform k-mesh for the field's response in a reduced basis): 48 s on 4 vCPUs (Intel Xeon)."]}}